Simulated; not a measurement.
{"series": "Guests making the same hops into vacancies of amorphous WN, in which only the guest changes", "guest": "V", "host": "amorphous WN", "what": "One V atom on a site of W, hopping into a vacancy of that site's element beside it. A real glass needn't diffuse by vacancies, which can close up, above all when it's warm.", "method": "Plane-wave PAW DFT in our DFT code, in neutral cells at the host's own lattice, with a Gaussian smearing of 0.1 eV and no vibrational terms. r²SCAN relaxed the atoms to about 0.025 eV/Å, and ran climbing-image elastic bands to 0.06, at the one k-point (¼, ¼, ¼) and without the program's default test that a top has only one unstable direction. Its energies are single points with a search for lower electronic states, on a shifted 2×2×2 mesh, with a smooth cutoff centred on 510 eV, and are extrapolated to no smearing. PBEsol and RPBE have the same structures, scaled to the host's volume in that functional, with no relaxation or search of their own, so a very low barrier can come out negative. They start from r²SCAN's state, or for a foreign guest from V to Ni afresh, with a moment on it.", "search": "The learned potential PET-MAD-S 1.6 tried 24 random vacancies, each with up to three of its nearest like atoms. 24 stayed open at both ends of a hop with a barrier, and each took its easiest such hop. r²SCAN ran 12 of them for the host's own atom, and these are among those that it confirmed. So they aren't a fair sample of all its sites, and probably favour that atom over a guest. A guest starts from that atom's band. The potential also relaxed three bowed paths for it, and r²SCAN ran the lowest that went another way, if that was about as low. Other neighbours' hops, and the vacancy's way back round the guest, weren't tried.", "definitions": "The substitution energy is that of exchanging a host atom for the guest, with both elements as reservoirs. It and the binding count from any lower state to which the host relaxed once its atom was put back (host_settled_by_eV). A vacancy's formation energy is against its own element too. The binding is positive where the guest makes the vacancy cheaper to form. The barrier is the path's top over its start. The activation over the host's own atom is the guest's barrier, less that atom's on the same hop and less the binding. An element's reference is its crystal, relaxed in each functional: body-centred cubic V; body-centred cubic W. A rate is (kT/h) exp(−barrier/kT), with that prefactor assumed, for a guest that is already at the start. It ignores the hop back, and so is no rate of diffusion. Neighbours lie within 0.45 Å of the sum of the two covalent radii. Charges and volumes are Bader's, and are null where the program warned of unstable basins at or beside the guest, and for Be, whose charges proved erratic. Moments are Hirshfeld's, and in a host that is otherwise no magnet a small one on the cell alone may be an artefact. atoms_near lists those within 3.6 Å of the guest, by their x, y and z from it in Å. band is at the one k-point, and gives each image's distance of the guest from its start in Å, and its energy in eV. Of the other bands, an unfinished one was usually stopped as too high, so its top is no saddle, and one to no well ends under 0.05 eV below its top. band's_warnings are the program's own codes. estimated_change_at_a_relaxed_volume_eV comes from the pressures and the bulk modulus, and isn't included in any value.", "lab_check": "This sort of host hasn't been checked. In metallic glasses, changes between guests in the main method's mean activation over the host's own atom missed those in measured activation energies of diffusion by 105% of their size.", "known_errors": "Sites differ, and one guest's barriers in one host scatter by a median 60% of their mean. A missed path leaves a barrier too high. Twice as many bowed paths from another seed moved 48 barriers by a mean of 0.000 eV (0.0% of their mean size). Going from the one k-point to the mesh moved 1309 barriers of voids and vacancies by a mean of 0.05 eV (5% of their mean size), and a 3×3×3 mesh then moved 16 voids' barriers by a mean of 0.02 eV (1% of their mean size). VASP's r²SCAN, on the same structures, differed from 23 barriers by a mean of 0.005 eV (0.5% of their mean size). The test of a top's order left 13 voids' barriers unchanged, 12 of them in metallic glasses. Three more, in trial cells of nitrides, gave no comparison, as the repeat found a lower start. No larger cell was tried.", "the_host": {"cells": "3 periodic cells with no surface, chosen from four or five for a low energy and no strong Bragg peak, though so small a cell can be partly ordered or demixed. Learned potentials quenched them from the melt (NEP89, under 1 GPa, at about 200 and 500 K/ps; PET-MAD-S 1.6 at about 300 K/ps), with springs to keep hot anions from pairing. The learned PET-MAD-S 1.6 annealed each briefly and kept whichever of 360 or more local disturbances, swaps of unlike atoms among them, lowered it, and r²SCAN relaxed it to about zero stress. Such a glass can still settle further, and a deposited film can be more porous, less pure or crystalline.", "atoms_in_a_cell": {"N": 56, "W": 56}, "in_r²SCAN_without_spin": {"density_g_cm3": 14.01, "one_cell's_rough_bulk_modulus_GPa": 280, "states_at_the_Fermi_level_per_eV_and_atom": 0.3, "mean_Bader_charges_e": {"N": -1.47, "W": 1.47}}}, "over_the_hops": {"on_W_sites": {"substitution_energy_eV": {"count": 4, "mean": {"r²SCAN": -1.45, "PBEsol": -1.25, "RPBE": -1.33}, "r²SCAN's_range": [-1.7, -1.27], "r²SCAN's_standard_error": 0.09, "methods'_agreement_beyond_0.05_eV": {"on_each_member's_sign": {"agree": 4, "disagree": 0}, "on_each_pair's_order": {"agree": 5, "disagree": 0, "too_close_to_tell": 1}}}, "binding_to_the_vacancy_eV": {"count": 4, "mean": {"r²SCAN": -0.17, "PBEsol": -0.22, "RPBE": -0.21}, "r²SCAN's_range": [-0.51, 0.11], "r²SCAN's_standard_error": 0.13, "methods'_agreement_beyond_0.05_eV": {"on_each_member's_sign": {"agree": 3, "disagree": 1}, "on_each_pair's_order": {"agree": 4, "disagree": 0, "too_close_to_tell": 2}}}, "barrier_eV": {"count": 4, "mean": {"r²SCAN": 0.61, "PBEsol": 0.73, "RPBE": 0.62}, "r²SCAN's_range": [0.34, 0.95], "r²SCAN's_standard_error": 0.13, "methods'_agreement_beyond_0.05_eV": {"on_each_member's_sign": {"agree": 4, "disagree": 0}, "on_each_pair's_order": {"agree": 5, "disagree": 0, "too_close_to_tell": 1}}}, "activation_over_the_host's_own_atom_eV": {"count": 4, "mean": {"r²SCAN": -0.44, "PBEsol": -0.24, "RPBE": -0.34}, "r²SCAN's_range": [-0.67, -0.15], "r²SCAN's_standard_error": 0.13, "methods'_agreement_beyond_0.05_eV": {"on_each_member's_sign": {"agree": 4, "disagree": 0}, "on_each_pair's_order": {"agree": 4, "disagree": 0, "too_close_to_tell": 2}}}}}, "hops": [{"hop": 1, "cell": 1, "between_sites_of": "W", "barrier_eV": {"r²SCAN": 0.34, "PBEsol": 0.52, "RPBE": 0.38}, "end_over_start_eV": {"r²SCAN": -1.28, "PBEsol": -1.3, "RPBE": -1.18}, "substitution_energy_eV": {"r²SCAN": -1.44, "PBEsol": -1.21, "RPBE": -1.33}, "binding_to_the_vacancy_eV": {"r²SCAN": 0.11, "PBEsol": -0.04, "RPBE": -0.09}, "activation_over_the_host's_own_atom_eV": {"r²SCAN": -0.63, "PBEsol": -0.31, "RPBE": -0.32}, "barrier_of_the_host's_own_atom_eV": {"r²SCAN": 0.86, "PBEsol": 0.86, "RPBE": 0.79}, "vacancy's_formation_energy_with_no_guest_eV": {"PBEsol": 2.28, "RPBE": 1.37}, "log10_of_the_hop's_rate_per_s": {"100 °C": {"r²SCAN": 8.3, "PBEsol": 5.9, "RPBE": 7.8, "spread": 2.4}, "400 °C": {"r²SCAN": 10.6, "PBEsol": 9.3, "RPBE": 10.3, "spread": 1.3}}, "in_r²SCAN": {"with_no_vacancy": {"distance_from_the_site_Å": 0.1, "neighbours": {"N": {"count": 5, "shortest_Å": 1.97, "mean_Å": 2.23}, "W": {"count": 10, "shortest_Å": 2.75, "mean_Å": 3.02}}, "charge_e": 1.3, "volume_Å³": 9.6, "moment_μB": 0.0}, "at_the_start": {"neighbours": {"N": {"count": 5, "shortest_Å": 1.98, "mean_Å": 2.15}, "W": {"count": 10, "shortest_Å": 2.84, "mean_Å": 3.08}}, "charge_e": 1.47, "volume_Å³": 9.4, "moment_μB": 1.3, "cell's_moment_μB": 1.1, "moment's_size_in_each_method_μB": {"r²SCAN": 1.3, "PBEsol": 0.1, "RPBE": 0.8}, "atoms_near": "N 0.85 -0.48 -1.72; N 0.89 1.64 1.04; N -1.68 -1.32 0.29; N 0.04 -0.74 2.08; N -1.56 0.66 -1.53; W -2.79 0.56 0.11; W 1.52 -1.96 1.42; W 2.52 -1.04 -0.97; W 2.38 1.85 -0.55; W -0.85 2.44 1.75; W -0.38 0.01 -3.11; W -0.89 2.62 -1.55; W -1.77 0.03 2.68; N -1.97 2.55 0.17; W -1.17 -2.61 1.49; W 1.36 0.52 2.94; N 1.08 2.66 -1.67; N -1.36 -1.84 -2.57; N 1.93 -2.97 -0.31"}, "at_the_top": {"neighbours": {"N": {"count": 5, "shortest_Å": 1.95, "mean_Å": 2.21}, "W": {"count": 9, "shortest_Å": 2.79, "mean_Å": 3.15}}, "charge_e": 1.51, "volume_Å³": 10.1, "moment_μB": 1.4, "cell's_moment_μB": 1.5, "moment's_size_in_each_method_μB": {"r²SCAN": 1.4, "PBEsol": 1.0, "RPBE": 1.2}, "atoms_near": "N -1.63 -0.84 0.66; N 1.18 0.06 -1.56; N -1.26 1.21 -1.13; N 0.25 -0.11 2.35; N -1.09 -1.22 -2.14; W 1.75 -1.31 1.73; W -2.59 1.15 0.45; W 2.77 -0.41 -0.64; W -0.17 0.64 -2.84; W -0.95 -2.06 1.89; N 1.17 2.37 1.50; N 2.19 -2.39 0.04; W -2.79 -0.21 -1.97; W -1.55 0.65 3.01; W -0.67 3.21 -1.19; W 2.59 2.46 -0.13; N -1.70 3.12 0.56"}, "moving_most_across_the_top": "the guest", "at_the_end": {"neighbours": {"N": {"count": 4, "shortest_Å": 1.91, "mean_Å": 1.96}, "W": {"count": 9, "shortest_Å": 2.87, "mean_Å": 3.19}}, "charge_e": 1.68, "volume_Å³": 8.9, "moment_μB": 0.9, "cell's_moment_μB": 1.0, "moment's_size_in_each_method_μB": {"r²SCAN": 0.9, "PBEsol": 0.4, "RPBE": 0.7}}, "jump_Å": 2.26, "neighbours_left_behind": 9, "other_atoms_that_moved_over_1_Å": [], "band": [[0.0, 0.0], [0.3, 0.15], [0.8, 0.29], [1.1, -0.02], [1.4, -0.36], [1.6, -0.56], [1.8, -0.85], [2.0, -1.16], [2.2, -1.26], [2.2, -1.31], [2.3, -1.37]], "moved_with_spin": true, "rise_in_the_cell's_pressure_from_start_to_top_GPa": 0.32, "estimated_change_at_a_relaxed_volume_eV": {"barrier": 0.01}}}, {"hop": 2, "cell": 1, "between_sites_of": "W", "barrier_eV": {"r²SCAN": 0.51, "PBEsol": 0.51, "RPBE": 0.49}, "end_over_start_eV": {"r²SCAN": -0.71, "PBEsol": -0.78, "RPBE": -0.67}, "substitution_energy_eV": {"r²SCAN": -1.27, "PBEsol": -1.07, "RPBE": -1.18}, "binding_to_the_vacancy_eV": {"r²SCAN": -0.19, "PBEsol": -0.18, "RPBE": -0.13}, "activation_over_the_host's_own_atom_eV": {"r²SCAN": -0.15, "PBEsol": -0.08, "RPBE": -0.11}, "barrier_of_the_host's_own_atom_eV": {"r²SCAN": 0.85, "PBEsol": 0.78, "RPBE": 0.73}, "vacancy's_formation_energy_with_no_guest_eV": {"r²SCAN": 1.59, "PBEsol": 1.97, "RPBE": 1.27}, "log10_of_the_hop's_rate_per_s": {"100 °C": {"r²SCAN": 5.9, "PBEsol": 6.0, "RPBE": 6.2, "spread": 0.3}, "400 °C": {"r²SCAN": 9.3, "PBEsol": 9.3, "RPBE": 9.5, "spread": 0.2}}, "in_r²SCAN": {"with_no_vacancy": {"distance_from_the_site_Å": 0.1, "neighbours": {"N": {"count": 4, "shortest_Å": 1.96, "mean_Å": 2.11}, "W": {"count": 10, "shortest_Å": 2.63, "mean_Å": 3.21}}, "charge_e": 1.4, "volume_Å³": 10.4, "moment_μB": 1.0, "cell's_moment_μB": 0.7, "moment's_size_in_each_method_μB": {"r²SCAN": 1.0, "PBEsol": 0.0, "RPBE": 0.0}}, "at_the_start": {"neighbours": {"N": {"count": 4, "shortest_Å": 1.81, "mean_Å": 2.07}, "W": {"count": 8, "shortest_Å": 2.86, "mean_Å": 3.22}}, "charge_e": 1.55, "volume_Å³": 10.5, "moment_μB": 1.0, "cell's_moment_μB": 0.5, "moment's_size_in_each_method_μB": {"r²SCAN": 1.0, "PBEsol": 0.0, "RPBE": 0.0}, "atoms_near": "N -1.18 -0.24 1.35; N -1.08 -0.51 -1.57; N 0.99 1.18 1.43; N 2.19 0.24 -0.96; W -1.34 -2.25 1.14; W 1.84 2.19 -0.20; W -0.54 -2.65 -1.46; N 0.96 -1.90 -2.39; W -1.35 0.95 -2.90; W 0.14 3.00 1.55; W 3.31 -0.39 0.73; W 2.63 -1.69 -1.40; W 1.55 -2.92 0.92; N 2.33 -1.46 2.18; N -3.21 -1.58 -0.14"}, "at_the_top": {"neighbours": {"N": {"count": 4, "shortest_Å": 1.76, "mean_Å": 2.09}, "W": {"count": 9, "shortest_Å": 2.91, "mean_Å": 3.29}}, "charge_e": 1.62, "volume_Å³": 10.1, "moment_μB": 0.9, "cell's_moment_μB": 0.7, "moment's_size_in_each_method_μB": {"r²SCAN": 0.9, "PBEsol": 0.0, "RPBE": 0.0}, "atoms_near": "N -0.27 -0.91 1.49; N -0.04 -1.16 -1.50; N -2.07 0.66 -0.02; N 1.99 0.54 1.43; W -0.30 0.34 -2.88; W 1.22 2.36 1.61; N -2.15 -2.26 -0.07; W 0.34 2.97 -0.96; W -0.26 -2.93 1.18; W 2.88 1.45 -0.16; N -0.55 3.17 1.04; W -2.18 2.60 -0.02; W -1.10 -0.72 3.27; W -1.66 -2.15 -2.31; W 0.55 -3.27 -1.40"}, "moving_most_across_the_top": "the guest", "at_the_end": {"neighbours": {"N": {"count": 4, "shortest_Å": 1.8, "mean_Å": 1.89}, "W": {"count": 9, "shortest_Å": 2.85, "mean_Å": 3.11}}, "charge_e": 1.73, "volume_Å³": 8.5, "moment_μB": 0.0}, "jump_Å": 2.26, "neighbours_left_behind": 7, "other_atoms_that_moved_over_1_Å": [], "band": [[0.0, 0.0], [0.2, 0.03], [0.8, 0.3], [1.3, 0.45], [1.6, 0.35], [1.8, 0.05], [2.1, -0.37], [2.2, -0.57], [2.3, -0.67]], "moved_with_spin": true, "rise_in_the_cell's_pressure_from_start_to_top_GPa": -0.08, "estimated_change_at_a_relaxed_volume_eV": {"barrier": 0.0}}}, {"hop": 3, "cell": 2, "between_sites_of": "W", "barrier_eV": {"r²SCAN": 0.95, "PBEsol": 1.08, "RPBE": 0.93}, "end_over_start_eV": {"r²SCAN": -0.64, "PBEsol": -0.55, "RPBE": -0.49}, "substitution_energy_eV": {"r²SCAN": -1.7, "PBEsol": -1.46, "RPBE": -1.5}, "binding_to_the_vacancy_eV": {"r²SCAN": -0.51, "PBEsol": -0.47, "RPBE": -0.49}, "activation_over_the_host's_own_atom_eV": {"r²SCAN": -0.29, "PBEsol": -0.22, "RPBE": -0.29}, "barrier_of_the_host's_own_atom_eV": {"r²SCAN": 1.75, "PBEsol": 1.77, "RPBE": 1.7}, "vacancy's_formation_energy_with_no_guest_eV": {"r²SCAN": 1.21, "PBEsol": 1.61, "RPBE": 0.85}, "log10_of_the_hop's_rate_per_s": {"100 °C": {"r²SCAN": 0.1, "PBEsol": -1.7, "RPBE": 0.4, "spread": 2.1}, "400 °C": {"r²SCAN": 6.0, "PBEsol": 5.1, "RPBE": 6.2, "spread": 1.1}}, "in_r²SCAN": {"with_no_vacancy": {"distance_from_the_site_Å": 0.0, "neighbours": {"N": {"count": 5, "shortest_Å": 1.92, "mean_Å": 2.03}, "W": {"count": 8, "shortest_Å": 2.57, "mean_Å": 3.11}}, "charge_e": 1.62, "volume_Å³": 8.4, "moment_μB": 0.0}, "at_the_start": {"neighbours": {"N": {"count": 5, "shortest_Å": 1.65, "mean_Å": 1.99}, "W": {"count": 7, "shortest_Å": 2.72, "mean_Å": 3.19}}, "charge_e": 1.8, "volume_Å³": 8.2, "moment_μB": 0.5, "cell's_moment_μB": 0.6, "moment's_size_in_each_method_μB": {"r²SCAN": 0.5, "PBEsol": 0.0, "RPBE": 0.0}, "atoms_near": "N -1.55 -0.19 -0.53; N -0.24 1.22 1.59; N 0.93 1.42 -1.10; N 1.67 -1.02 -0.65; N 0.31 -1.69 1.33; W 0.50 2.65 0.39; W 2.21 -1.33 1.42; W 2.81 0.72 -0.84; N 2.41 0.60 1.89; N -2.61 -0.90 1.88; W -1.21 -2.33 2.11; W -3.03 -1.46 -0.11; W -1.36 0.40 3.06; W 1.51 -2.60 -1.87"}, "at_the_top": {"neighbours": {"N": {"count": 3, "shortest_Å": 1.69, "mean_Å": 1.82}, "W": {"count": 6, "shortest_Å": 2.9, "mean_Å": 3.22}}, "charge_e": 1.71, "volume_Å³": 10.0, "moment_μB": 0.9, "cell's_moment_μB": 0.9, "moment's_size_in_each_method_μB": {"r²SCAN": 0.9, "PBEsol": 0.0, "RPBE": 0.5}, "atoms_near": "N -1.66 -0.15 0.27; N 0.96 1.54 -0.41; N 1.58 -1.01 0.44; N -0.31 1.18 2.54; W 0.41 2.54 1.32; W 2.80 0.74 0.11; N -0.14 0.21 -3.07; W 1.43 -2.59 -0.86; N 0.28 -2.01 2.45; N -2.51 -2.28 -0.76; W -3.06 -1.40 0.87; W 2.07 -1.35 2.45; N -0.08 -3.49 -0.24; W 0.61 -1.66 -3.04"}, "moving_most_across_the_top": "the guest", "at_the_end": {"neighbours": {"N": {"count": 4, "shortest_Å": 1.67, "mean_Å": 1.89}, "W": {"count": 6, "shortest_Å": 3.04, "mean_Å": 3.19}}, "charge_e": 1.83, "volume_Å³": 8.5, "moment_μB": 0.0}, "jump_Å": 2.44, "neighbours_left_behind": 9, "other_atoms_that_moved_over_1_Å": [], "band": [[0.0, 0.0], [0.4, 0.33], [1.0, 1.01], [1.5, 0.43], [1.7, 0.1], [1.7, 0.09], [1.9, 0.6], [2.1, 0.1], [2.4, -0.45], [2.4, -0.53]], "moved_with_spin": false, "rise_in_the_cell's_pressure_from_start_to_top_GPa": 0.0, "estimated_change_at_a_relaxed_volume_eV": {"barrier": 0.0}}}, {"hop": 4, "cell": 3, "between_sites_of": "W", "barrier_eV": {"r²SCAN": 0.62, "PBEsol": 0.82, "RPBE": 0.7}, "end_over_start_eV": {"r²SCAN": -0.08, "PBEsol": -0.09, "RPBE": 0.14}, "substitution_energy_eV": {"r²SCAN": -1.4, "PBEsol": -1.24, "RPBE": -1.31}, "binding_to_the_vacancy_eV": {"r²SCAN": -0.11, "PBEsol": -0.18, "RPBE": -0.15}, "activation_over_the_host's_own_atom_eV": {"r²SCAN": -0.67, "PBEsol": -0.37, "RPBE": -0.63}, "barrier_of_the_host's_own_atom_eV": {"r²SCAN": 1.4, "PBEsol": 1.37, "RPBE": 1.48}, "vacancy's_formation_energy_with_no_guest_eV": {"r²SCAN": 0.33, "PBEsol": 0.96, "RPBE": -0.12}, "log10_of_the_hop's_rate_per_s": {"100 °C": {"r²SCAN": 4.6, "PBEsol": 1.8, "RPBE": 3.5, "spread": 2.8}, "400 °C": {"r²SCAN": 8.5, "PBEsol": 7.0, "RPBE": 7.9, "spread": 1.5}}, "in_r²SCAN": {"with_no_vacancy": {"distance_from_the_site_Å": 0.0, "neighbours": {"N": {"count": 5, "shortest_Å": 1.97, "mean_Å": 2.09}, "W": {"count": 8, "shortest_Å": 2.5, "mean_Å": 3.04}}, "charge_e": 1.48, "volume_Å³": 8.8, "moment_μB": 0.0}, "at_the_start": {"neighbours": {"N": {"count": 5, "shortest_Å": 1.81, "mean_Å": 2.08}, "W": {"count": 6, "shortest_Å": 2.54, "mean_Å": 3.0}}, "charge_e": 1.65, "volume_Å³": 8.4, "moment_μB": 0.0, "atoms_near": "N 1.22 -1.31 -0.29; N -1.60 -0.90 0.51; N 0.61 0.32 1.88; N 0.41 1.54 -1.48; N -1.17 2.09 0.71; W 0.94 2.18 0.90; W -2.64 0.79 -0.14; W -2.03 -1.72 -1.35; W 0.58 -2.14 -2.03; W 3.09 -1.02 -0.58; W 1.42 0.61 -3.00"}, "at_the_top": {"neighbours": {"N": {"count": 3, "shortest_Å": 1.76, "mean_Å": 1.81}, "W": {"count": 8, "shortest_Å": 2.66, "mean_Å": 3.21}}, "charge_e": 1.63, "volume_Å³": 9.8, "moment_μB": 0.3, "cell's_moment_μB": 0.3, "moment's_size_in_each_method_μB": {"r²SCAN": 0.3, "PBEsol": 0.0, "RPBE": 0.0}, "atoms_near": "N 1.28 -0.90 -0.81; N 0.62 1.02 1.40; N -1.79 -0.39 -0.11; W 0.67 2.57 0.02; N 1.29 -1.45 2.32; N -1.32 2.72 0.18; W 0.53 -1.49 -2.59; W -2.08 -1.13 -1.97; W -2.69 1.39 -0.67; N 0.33 2.39 -2.10; W 3.09 -0.31 -1.06; N -1.57 -2.18 1.90; W 2.40 0.26 2.31; N -0.81 -2.79 -1.66; W -3.15 -0.96 1.34; N 1.13 -3.36 0.45; W -0.04 1.76 3.12"}, "moving_most_across_the_top": "the guest", "at_the_end": {"neighbours": {"N": {"count": 5, "shortest_Å": 1.87, "mean_Å": 1.98}, "W": {"count": 5, "shortest_Å": 2.6, "mean_Å": 2.88}}, "charge_e": 1.78, "volume_Å³": 7.9, "moment_μB": 0.0}, "jump_Å": 2.35, "neighbours_left_behind": 7, "other_atoms_that_moved_over_1_Å": [], "band": [[0.0, 0.0], [0.4, 0.51], [0.8, 0.66], [1.7, 0.15], [1.9, -0.13], [2.0, -0.17], [2.0, -0.18], [2.0, -0.19], [2.1, -0.1], [2.1, 0.13], [2.4, -0.06]], "band's_warnings": ["neb_end_point"], "moved_with_spin": true, "rise_in_the_cell's_pressure_from_start_to_top_GPa": 0.5, "estimated_change_at_a_relaxed_volume_eV": {"barrier": -0.01}}}], "run_times": ["r²SCAN relaxations and elastic bands in our DFT code, for a hop into a vacancy, 4 runs (111 atoms): 33 to 55 s each on one H200.", "searches for lower electronic states, and single points in r²SCAN, PBEsol and RPBE, in our DFT code, 5 runs (111 to 112 atoms): 30 to 101 s each on one H200.", "a search for paths on the learned potential PET-MAD-S 1.6, 4 runs (111 atoms): 418 to 850 s each on 4 vCPUs (AMD EPYC).", "r²SCAN relaxations and elastic bands in our DFT code, for a hop into a vacancy, 4 runs (111 atoms): 1,042 to 5,006 s each on 16 vCPUs (Intel Xeon, Intel Xeon 6975P-C).", "searches for lower electronic states, and single points in r²SCAN, PBEsol and RPBE, in our DFT code, 8 runs (111 to 112 atoms): 815 to 4,133 s each on 16 vCPUs (AMD EPYC 9755, Intel Xeon, Intel Xeon 6975P-C).", "r²SCAN relaxations in our DFT code, of a guest on the host's site, 4 runs (112 atoms): 149 to 577 s each on 8 vCPUs (AMD EPYC).", "r²SCAN relaxation of an element's crystal in our DFT code, 2 runs (1 atoms): 9 to 10 s each on 8 vCPUs (AMD EPYC).", "PBEsol relaxation of an element's crystal in our DFT code, 2 runs (1 atoms): 7 to 8 s each on 8 vCPUs (AMD EPYC).", "RPBE relaxation of an element's crystal in our DFT code, 2 runs (1 atoms): 8 s each on 8 vCPUs (AMD EPYC).", "searches for lower electronic states, and single points in r²SCAN, PBEsol and RPBE, in our DFT code, 2 runs (112 atoms): 30 to 36 s each on one H100."]}